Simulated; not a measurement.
{"film": "amorphous In₂O₃", "defect": "one H in an oxygen vacancy", "method": "Plane-wave PAW DFT in VASP 6.6.1, with the potentials In_d, Ga_d_GW, Zn, O and H, at 450 eV, in a periodic amorphous cell of about 72 metal atoms, made self-consistent at the one k-point (¼, ¼, ¼). Each run begins with a rough one in PBEsol, which in a charged cell gives a BRMIX warning, as it starts from neutral atoms. Every run is a single point at a structure that r²SCAN relaxed in our DFT code, in a cell that a learned potential had quenched. A defect's structure is a minimum from a search about one site. It needn't be the lowest there, nor its charge the stable one. The cell has one defect for about 100 O, and a uniform background cancels any charge. Its O are matched to the perfect film's by the least movement, which also names any vacant site, and a distance from the defect is from the nearest of that site and its H. r²SCAN and LAK are meta-GGAs, and HSE06 is a screened hybrid. A shift is a core electron's binding energy, as XPS sees it, less its element's mean in the perfect cell. An initial-state shift has no hole, and is that of the depth of r²SCAN's 1s level, for the metals too. A shift with the hole comes from the cost in total energy of taking an electron from one atom's O 1s, In 3d, Ga 2p or Zn 2p shell and out of the cell, while the valence electrons relax, without spin, and the atoms and the other core electrons are held. That cost less the 1s level's depth is set against its mean over eight O, or two atoms of that metal, drawn at random from the perfect cell, and the difference is added to the initial-state shift. A defect's cell is aligned with the perfect one on the levels of the half of the atoms that lie furthest from the defect. The atoms described are any hydroxyl's O, the nearest metal to any H on metal and, where electrons are trapped, the nearby metal or pair of metals whose spheres gain most s electrons in r²SCAN. Beside an H, those must also match the metals that hold the electrons in our DFT code. If that leaves no O or no metal, the most changed one is added, which is that within 4 Å whose 1s level the defect moves most, up or down. In, Ga and Zn count as bonded to O within 2.65, 2.35 and 2.5 Å, and to H within 2.45, 2.2 and 2.25, and H to O within 1.3.", "film's_making": "The film is modelled by 7 cubic, periodic and stoichiometric cells of 180 atoms, with no surface and no hydrogen of their own. A learned potential cooled each from a melt, at 30 K/ps from 1,900 to 700 K, at no pressure. Most compositions were cooled more slowly, but those like this one then tend to crystallise. 5 more of this film's cells were dropped for beginning to crystallise. r²SCAN relaxed the cells to zero pressure, though a cube keeps a shear stress of about 1 GPa, and aged them: it put a vacancy (neutral, and +2) or a proton at each O, or a hydride beside each metal atom, relaxed, undid that and relaxed again, and kept any form that was over 0.04 eV lower with no O–O or metal–metal bond. A wider search can still find lower ones. A sputtered or ALD film isn't made so, and its structure may differ.", "known_errors": "An initial-state shift can have the wrong sign beside a defect: in our first 450 or so defects, r²SCAN's hole added 0.4 to 1.0 eV at a hydroxyl, and took 0.3 to 1.0 eV from a metal with trapped electrons, 0.2 ± 0.1 from a hydride's metal and 0.1 ± 0.2 from an O beside a vacancy. Beside a charged defect that was alone, with no free carriers, the shifts would be roughly 0.2 eV higher for each positive charge and lower for each negative one, which can be 100% of them, and that isn't added. The few drawn atoms leave the zero of the shifts with a hole unsure by about 0.04 eV, or 8% of a shift of 0.5 eV. In five defects' cells, a cutoff of 600 eV or four k-points moved r²SCAN's shifts by at most 0.01 eV, or 2% of their mean size. Between gases, such shifts were within about 5% of those of PySCF with all electrons, though each metal had only two or three gases. No larger cell was tried, and no second code has repeated a film.", "lab_check": "Against hydroxyls' measured O 1s shifts in eight crystalline hydroxides and oxyhydroxides, r²SCAN's were 14% (0.16 eV) off on average, mostly too small, which passes our bar of 25%. LAK's and HSE06's were 12% off. In amorphous InGaZnO₄, ZnGa₂O₄ and ZnAl₂O₄, seven separations of O 1s from a metal's line, less the same in that metal's own oxide, were 92% (0.23 eV) off in r²SCAN, which misses that bar, though the sources themselves scatter by 0.1 to 0.3 eV. The shifts of metal–metal bonds in GaSe and InSe had the right sign and were 33% too small, but are too few for a test. No shift at a vacancy or a hydride was checked.", "series": "XPS shifts: single H atoms in oxygen vacancies in amorphous In₂O₃", "cell": {"name": "cell 1, site 115", "atoms_with_no_defect": "In72 O108", "side_Å": 13.46, "film's_density_g/cm³": 6.77}, "charge": "−1", "hydrogen_is": "H on metal", "metals_about_the_vacant_site_in_the_perfect_film": "In3", "atoms_within_4_Å_of_the_defect_or_described_below,_by_their_numbers_in_this_cell,_xyz_in_Å": "the vacant site: 1.75 0.41 0.46; H 179: 0.00 0.00 0.00; In 50: 1.14 -0.68 1.60; In 37: 0.71 1.05 -1.37; In 6: 2.75 1.67 1.46; In 4: -1.90 1.18 0.82; O 157: 2.18 2.70 -0.31; O 108: -0.56 0.43 2.37; O 129: 1.80 -0.75 -1.91; O 126: -0.78 2.44 -0.70; O 106: -0.84 0.05 -2.60; O 91: 0.67 -2.63 0.88; O 117: -2.99 -0.20 -0.32; O 97: 4.19 -1.55 0.50; In 3: 3.77 -1.23 -1.49; In 16: -2.38 -1.25 -2.06; O 138: 4.97 1.36 1.10; O 78: 1.49 3.44 2.24; In 2: 0.22 -3.50 -0.86; O 120: 4.57 0.76 -1.92; O 166: -1.32 3.00 1.78; O 173: 3.87 -0.69 3.40; O 146: 0.74 -1.82 3.41; O 140: 1.45 1.88 -3.09; O 174: -1.96 -2.18 2.53; In 67: 0.31 4.02 0.52; O 76: -1.81 -3.16 -1.41; In 38: -0.07 2.26 3.38; In 39: 0.62 -1.20 -3.74", "about_this_form": ["This form is a minimum in r²SCAN, but not in HSE06. Relaxing it in HSE06 in our DFT code led to another structure, with a move of 0.6 Å and a formation energy about 0.1 eV lower. All values here, HSE06's included, are at r²SCAN's structure.", "In r²SCAN this form's highest filled level lies over the conduction edge or within 0.3 eV of it, so in a larger cell the band may take its electrons.", "Its H is bonded as at charge +1, and metals nearby trap the two further electrons. Except in Ga-rich films with no In, such forms nearly always lie over their site's form at +1 in HSE06, even with the Fermi level at the conduction edge."], "atoms": [{"line": "O 1s of atom 174", "is": "the most changed O within 4 Å", "neighbours_(and_how_many_O_each_metal_has)": "In at 2.09 Å (6 O), In at 2.09 Å (6 O), In at 2.11 Å (5 O)", "from_the_defect_Å": 3.87, "in_the_perfect_film": "In at 2.15 Å (6 O), In at 2.17 Å (6 O), In at 2.18 Å (5 O), In at 2.19 Å (5 O)", "moved_from_there_Å": 0.26, "initial-state_shift_in_r²SCAN_eV": -0.52, "of_which_the_change_from_the_perfect_film_eV": -0.48, "shift_with_the_hole_eV": {"r²SCAN": -0.53, "LAK": -0.55, "HSE06": -0.54}}, {"line": "In 3d of atom 37", "is": "the nearest metal to an H on metal", "neighbours": "O at 2.04, 2.14, 2.18, 2.21 and 2.45 Å; H at 1.87 Å; nearest metal In at 3.27 Å", "from_the_defect_Å": 1.87, "in_the_perfect_film": "O at 2.04, 2.10, 2.13, 2.17 and 2.22 Å; nearest metal In at 3.30 Å", "moved_from_there_Å": 0.15, "initial-state_shift_in_r²SCAN_eV": -0.26, "of_which_the_change_from_the_perfect_film_eV": -0.02, "shift_with_the_hole_eV": {"r²SCAN": -0.42, "LAK": -0.46, "HSE06": -0.44}}, {"line": "In 3d of atom 6", "is": "a metal with a share of the trapped electrons", "neighbours": "O at 2.13, 2.23, 2.27 and 2.31 Å; nearest metal In at 2.85 Å", "from_the_defect_Å": 1.89, "in_the_perfect_film": "O at 2.05, 2.09, 2.16, 2.21 and 2.21 Å; nearest metal In at 3.22 Å", "moved_from_there_Å": 0.32, "s_electrons_gained_in_r²SCAN": 0.12, "initial-state_shift_in_r²SCAN_eV": 0.39, "of_which_the_change_from_the_perfect_film_eV": 0.21, "shift_with_the_hole_eV": {"r²SCAN": -0.15, "LAK": -0.15, "HSE06": -0.17}}, {"line": "In 3d of atom 50", "is": "a metal with a share of the trapped electrons", "neighbours": "O at 2.14, 2.17 and 2.18 Å; H at 2.08 Å; nearest metal In at 2.85 Å", "from_the_defect_Å": 1.69, "in_the_perfect_film": "O at 2.04, 2.08, 2.14, 2.15 and 2.20 Å; nearest metal In at 3.17 Å", "moved_from_there_Å": 0.35, "s_electrons_gained_in_r²SCAN": 0.11, "initial-state_shift_in_r²SCAN_eV": 0.39, "of_which_the_change_from_the_perfect_film_eV": 0.54, "shift_with_the_hole_eV": {"r²SCAN": -0.21, "LAK": -0.25, "HSE06": -0.21}}], "other_atoms_within_4_Å": {"columns": "the atom (and its neighbours), its distance from the defect in Å, its initial-state shift in r²SCAN, and the change in that from the perfect film, in eV", "rows": ["In 4 (5 O and 1 H, was 5 O) 2.38 0.04 -0.05", "O 157 (In4, was In3) 2.45 -0.15 0.37", "O 108 (In4) 2.48 -0.24 -0.22", "O 129 (In3) 2.64 -0.40 -0.17", "O 126 (In4) 2.66 0.01 -0.10", "O 106 (In4) 2.73 -0.05 0.03", "O 91 (In3) 2.86 0.10 0.15", "O 117 (In3) 3.01 -0.34 -0.10", "O 97 (In3) 3.13 0.01 0.07", "In 3 (5 O, was 4 O) 3.25 0.19 -0.01", "In 16 (5 O) 3.39 -0.06 0.17", "O 138 (In4) 3.42 0.47 -0.10", "O 78 (In4) 3.52 -0.16 -0.17", "In 2 (4 O, was 5 O) 3.61 0.38 0.17", "O 120 (In4) 3.71 0.41 0.09", "O 166 (In4) 3.73 0.01 -0.12", "O 173 (In3) 3.79 -0.29 -0.31", "O 146 (In4) 3.84 -0.12 -0.01", "O 140 (In3) 3.85 -0.55 -0.10", "In 67 (7 O) 3.89 0.26 0.07", "O 76 (In4) 3.90 0.16 0.18", "In 38 (6 O) 3.91 -0.29 -0.15", "In 39 (6 O) 3.97 -0.07 0.09"]}, "initial-state_shifts_in_r²SCAN_of_the_cell's_107_O": {"mean_change_from_the_perfect_film_of_the_17_within_4_Å_eV": -0.06, "greatest_eV": {"here": 0.68, "at_the_same_sites_in_the_perfect_film": 0.79}, "number_over_+0.8_eV": {"here": 0, "at_the_same_sites_in_the_perfect_film": 0}}, "rough_addition_to_the_shifts_beside_the_defect_if_it_were_alone,_with_no_background_or_free_carriers,_as_a_point_charge_in_the_film's_calculated_static_permittivity_eV": -0.16, "mean_seconds_for_one_hole_on_16_vCPUs,_with_the_last_two_starting_from_r²SCAN's_orbitals": {"the start in PBEsol": 422, "r²SCAN": 548, "LAK": 644, "HSE06": 2561}, "run_times": ["r²SCAN ground state, with core levels and field gradients, in VASP, 2 runs (180 atoms): 620 to 623 s each on 16 vCPUs (Intel Xeon).", "single points with a core hole in r²SCAN, then LAK, then HSE06, in VASP, 4 runs (180 atoms): 2,922 to 5,797 s each on 16 vCPUs (AMD EPYC, Intel Xeon).", "LAK ground state, with core levels and field gradients, in VASP (180 atoms): 760 s on 16 vCPUs (Intel Xeon).", "HSE06 ground state, with core levels and field gradients, in VASP (180 atoms): 2,609 s on 16 vCPUs (Intel Xeon)."]}